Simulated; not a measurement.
{"formula": "EuAuSb", "space_group": "P6_3/mmc", "property": "relaxed structure and ground state", "method": {"name": "BLYP", "program": "dft", "in_general": "The crystal is relaxed with density functional theory in a plane-wave PAW code, using BLYP, a GGA functional, with spin. DFT starts from a learned potential's guess (PET-MAD or PET-OMat) where that lies near the starting structure, and from the starting structure too where the guess goes far. A few collinear magnetic orders are tried wherever a moment survives, and the relaxation keeps the starting symmetry unless such an order lowers it. All this is at 0 K, for perfectly ordered crystals, without zero-point energy, spin–orbit coupling, a Hubbard U or long-range dispersion forces."}, "notes": ["Eu's 4f electrons are in the valence. Functionals often place such levels poorly, and we haven't tested BLYP on them."], "caution": "Some of these results are doubtful; see the notes after them.", "values": {"volume_Å3_per_atom": 29.56, "density_g_per_cm3": 8.82, "formation_energy_eV_per_atom": -0.887, "band_gap_eV": 0.0, "magnetic_order": "ferromagnetic", "net_spin_moment_μB_per_formula_unit": 6.99, "largest_atomic_spin_moment_μB": 6.9}, "structure": {"cell": {"a": 4.834, "c": 8.763}, "sites": [["Eu", "2a", 0, 0, 0], ["Au", "2c", "1/3", "2/3", 0.25], ["Sb", "2d", "1/3", "2/3", 0.75]], "relaxed_in": "BLYP", "starting_structure": "a measured one from the Crystallography Open Database", "before_relaxation": {"space_group": "P6_3/mmc", "cell": {"a": 4.669, "c": 8.486}, "sites": [["Eu", "2a", 0, 0, 0], ["Au", "2c", "1/3", "2/3", 0.25], ["Sb", "2d", "1/3", "2/3", 0.75]]}}, "measured": ["Measured at an unlisted temperature: a = 4.669 Å and c = 8.486 Å (Zeitschrift für Naturforschung B 36, 1193, 1981; COD 7209387). The relaxed volume is 10.7% larger."], "notes_on_the_results": {"notes": ["Relaxed EuAuSb: space group P6_3/mmc, 6 atoms in the primitive cell, 29.56 Å³ per atom, 8.82 g/cm³", "Neighbours: Eu has 6 Au at 3.55 Å and 6 Sb at 3.55 Å. Au has 3 Sb at 2.79 Å and 6 Eu at 3.55 Å. Sb has 3 Au at 2.79 Å and 6 Eu at 3.55 Å.", "Formation energy: −0.887 eV per atom, from bcc Eu (space group Im-3m, antiferromagnetic in BLYP), fcc Au (space group Fm-3m) and rhombohedral Sb (space group R-3m).", "Magnetism: undecided, since the lowest states are too close to rank with confidence. One has opposed spins and no net moment, and the results here are for another, which is ferromagnetic, with a net moment of 6.99 μB per formula unit (μ₀M = 0.919 T). The moments within atomic spheres, whose radii are about 0.4 of each atom's shortest bond and so grow with it, are Eu 6.90 μB.", "This is the lowest state found from six collinear starts. On the structure relaxed from parallel spins, rougher runs with fewer k-points give the states these energies in meV per Eu, by the share of Eu–Eu pairs that are opposed: parallel, 0; half at 4.38 Å and none at 4.83 Å, +2.9; all at 4.38 Å and none at 4.83 Å, +4.6; none at 4.38 Å and 2/3 at 4.83 Å, +4.6. With the full k-points, and relaxed only where that promised a gain, the best other state of short period lies 5.5 meV per Eu higher. An order that turns over less often, as with two layers up and two down, or unevenly, as with one spin in four, lies closer to parallel spins, at +2.9 meV per Eu with the full k-points, but isn't counted as the best other state. The list leaves out further states, from +5.3 up.", "Band gap (BLYP): none, as the valence and conduction bands overlap, by at least 0.49 eV. The density of states at the Fermi level, averaged over about 0.1 eV, is 0.12 per eV per atom. Its spin polarisation is 73%, in favour of the majority spin."]}, "run_times": {"this_calculation": ["BLYP single point, 10 runs (spin-polarised): from 6 s (6 atoms, 75 k-points) to 52 s (12 atoms, 300 k-points) on 4 vCPUs (AMD EPYC), summing to 3.8 min.", "BLYP relaxation (6 atoms, 320 k-points, spin-polarised, 5 steps): 18 s on 4 vCPUs (AMD EPYC).", "BLYP single point with band energies, 3 runs (6 atoms, 600 k-points, spin-polarised): from 19 s (bands at 6 k-points) to 39 s (bands at 128 k-points) on 4 vCPUs (AMD EPYC), summing to 79 s.", "BLYP single point with band energies (6 atoms, 600 k-points, bands at 349 k-points, spin-polarised): 11 s on 16 vCPUs (AMD EPYC).", "Together these used 25 vCPU-minutes."]}}